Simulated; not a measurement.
{"formula": "La2Cu2O5", "space_group": "Ima2", "property": "band gap", "method": {"name": "HSE06, without phonons or spin–orbit coupling", "program": "dft", "known_error": "In our tests on nine magnetic oxides of copper, HSE06's gap was always wider than the measured one, by 1.4 eV on average."}, "notes": ["Whether the gap is direct is judged in the zone of the magnetic cell, which is twice as large as the crystal's primitive cell and folds its bands.", "The remaining notes are on the crystal's structure and ground state.", "Without a U, r²SCAN can turn an insulating oxide or halide with moments into a metal.", "r²SCAN can give a metal moments that are too large, or that the real one lacks, and can choose the wrong order."], "caution": "The crystal's structure or ground state is in some doubt; see the notes after the results.", "structure": {"cell": {"a": 16.539, "b": 5.353, "c": 5.338}, "sites": [["La", "8c", 0.1117, 0.0028, 0], ["Cu", "4a", 0, 0, 0.5016], ["Cu", "4b", 0.25, 0.534, 0.0434], ["O", "4b", 0.25, 0.5708, 0.4246], ["O", "8c", 0.0046, 0.7483, 0.2538], ["O", "8c", 0.139, 0.0202, 0.4996]], "relaxed_in": "r²SCAN", "starting_structure": "a calculated one from the Materials Project"}, "values": {"band_gap_eV": 1.73, "gap_type": "indirect", "least_direct_gap_eV": 2.15, "sizes_of_the_largest_moments_within_atomic_spheres_μB": {"Cu": 0.69}}, "ground_state": {"method": "r²SCAN", "program": "dft", "energy_above_hull_meV_per_atom": 75, "band_gap_eV": 0.0, "magnetic_order": "antiferromagnetic", "kind_of_order_is_decided_in_this_method": false}, "notes_on_the_results": {"notes": ["The structure was relaxed as a metal's, since r²SCAN leaves it no gap.", "The remaining notes are on the crystal's structure and ground state.", "Another structure of this formula, a measured one (COD 2005541) in space group Pbam, lies 60 meV per atom below the crystal.", "The magnetic order is undecided, since the lowest states are too close to rank with confidence."]}, "run_times": {"this_property": ["HSE06 single point with band energies, 2 runs (36 atoms, 36 k-points, spin-polarised): 1.9 min (bands at 4 k-points) and 2.5 min (bands at 5 k-points) on 32 vCPUs (AMD EPYC)."]}}